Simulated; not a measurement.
{"formula": "YPt3", "space_group": "Pm-3m", "property": "relaxed structure and ground state", "method": {"name": "PBEsol", "program": "VASP 6.6.1", "in_general": "The crystal is relaxed with density functional theory in VASP, a plane-wave PAW code, using PBEsol, a GGA functional, with spin. DFT starts from a learned potential's guess (PET-MAD or PET-OMat) where that lies near the starting structure, and from the starting structure too where the guess goes far. A few collinear magnetic orders are tried wherever a moment survives, and the relaxation keeps the starting symmetry unless such an order lowers it. All this is at 0 K, for perfectly ordered crystals, without zero-point energy, spin–orbit coupling, a Hubbard U or long-range dispersion forces. VASP gives the energies, forces and stresses, and our own optimiser moves the atoms and the cell, with the stress corrected for the finite cutoff."}, "values": {"volume_Å3_per_atom": 16.76, "density_g_per_cm3": 16.69, "formation_energy_eV_per_atom": -0.995, "band_gap_eV": 0.0, "magnetic_order": "none"}, "structure": {"cell": {"a": 4.063}, "sites": [["Y", "1a", 0, 0, 0], ["Pt", "3c", 0, 0.5, 0.5]], "relaxed_in": "PBEsol", "starting_structure": "a measured one from the Crystallography Open Database", "before_relaxation": {"space_group": "Pm-3m", "cell": {"a": 4.069}, "sites": [["Y", "1a", 0, 0, 0], ["Pt", "3c", 0, 0.5, 0.5]]}}, "measured": ["Measured at an unlisted temperature: a = 4.069 Å (Erdmann and Keller, Journal of Solid State Chemistry 7, 40, 1973; COD 1537937). The relaxed volume is 0.4% smaller."], "notes_on_the_results": {"notes": ["Relaxed YPt₃: space group Pm-3m, 4 atoms in the primitive cell, 16.76 Å³ per atom, 16.69 g/cm³", "Neighbours: Y has 12 Pt at 2.87 Å [cuboctahedron]. Pt has 4 Y at 2.87 Å and 8 Pt at 2.87 Å [cuboctahedron].", "Formation energy: −0.995 eV per atom, from hcp Y (space group P6_3/mmc) and fcc Pt (space group Fm-3m).", "Magnetism: no moments. No lower state came from starting with parallel spins.", "Band gap (PBEsol): none, so it is a metal. The density of states at the Fermi level, averaged over about 0.1 eV, is 0.76 per eV per atom."]}, "run_times": {"this_calculation": ["VASP, PBEsol single point, 3 runs (4 atoms, light settings): from 14 s (500 k-points) to 23 s (500 k-points, spin-polarised) on 16 vCPUs, summing to 55 s.", "The learned potential PET-OMat, finite-difference Hessian to precondition DFT's relaxation, 2 runs (4 atoms): 9 to 11 s each on 4 vCPUs (AMD EPYC).", "VASP, PBEsol relaxation, 2 runs (4 atoms): 43 s (250 k-points, 4 steps) and 71 s (13×13×13 k-mesh, 3 steps) on 16 vCPUs (AMD EPYC).", "VASP, PBEsol single point with band energies (4 atoms, 686 k-points, bands at 78 k-points): 23 s on 16 vCPUs (AMD EPYC).", "Together these used 53 vCPU-minutes."]}}